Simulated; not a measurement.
{"formula": "In5GaCl8", "space_group": "F-43m", "property": "relaxed structure and formation energy", "method": {"name": "r²SCAN+rVV10", "program": "dft"}, "notes": ["A learned potential took the relaxation's first steps, and DFT finished it. No distortion of lower symmetry was looked for, except any that an order of spins or orbitals brings, so the crystal may be unstable against one.", "The hull is built from a list of measured and predicted phases of these elements, in the same method. Most of those were relaxed by a learned potential and then loosely by DFT, which in a few left the potential's cell as it was.", "A label such as In1 counts that element's sites, in the structure's order.", "The formation energy is relative to fcc In, α-Ga and Cl₂ molecules.", "Our list of phases has no other structure of this formula, so none was compared.", "The gap of a halide in r²SCAN+rVV10 is typically 25 to 35% too narrow, by our tests."], "structure": {"cell": {"a": 12.394}, "sites": [["In", "4a", 0, 0, 0], ["In", "16e", 0.6235, 0.6235, 0.6235], ["Ga", "4c", 0.25, 0.25, 0.25], ["Cl", "16e", 0.3515, 0.3515, 0.3515], ["Cl", "16e", 0.8577, 0.8577, 0.8577]], "relaxed_in": "r²SCAN+rVV10", "before_relaxation": {"source": "a calculated one from the Alexandria database", "space_group": "F-43m", "cell": {"a": 12.741}, "sites": [["In", "4a", 0, 0, 0], ["In", "16e", 0.6268, 0.6268, 0.6268], ["Ga", "4c", 0.25, 0.25, 0.25], ["Cl", "16e", 0.35, 0.35, 0.35], ["Cl", "16e", 0.8588, 0.8588, 0.8588]]}}, "values": {"formation_energy_eV_per_atom": -1.076, "energy_above_hull_meV_per_atom": 71, "cohesive_energy_eV_per_atom": 2.99, "band_gap_eV": 3.08, "gap_is_direct": false, "least_direct_gap_eV": 3.23, "density_g_per_cm3": 3.24, "volume_Å3_per_atom": 33.99, "magnetic_order": "none", "dimensions_of_bonding": 3, "is_polar": false, "nearest_neighbours_Å": {"Ga–Cl": 2.18, "In–Cl": 2.92}, "neighbours": {"In1": "4 Cl at 3.06 Å [InCl₄ tetrahedron]", "In2": "6 Cl (3 at 2.92 and 3 at 3.40 Å)", "Ga": "4 Cl at 2.18 Å [GaCl₄ tetrahedron]", "Cl1": "1 Ga at 2.18 Å and 3 In at 3.40 Å", "Cl2": "4 In (3 at 2.92 and 1 at 3.06 Å)"}, "lowest_mixture_of_other_formulas": [{"formula": "In7Cl9", "space_group": "Pa-3", "share_of_atoms": 0.722, "formation_energy_eV_per_atom": -1.137, "structure_is_from": "the Materials Project"}, {"formula": "InGaCl4", "space_group": "P2/c", "share_of_atoms": 0.248, "formation_energy_eV_per_atom": -1.314, "structure_is_by_analogy": true}, {"formula": "Ga", "share_of_atoms": 0.03}], "energy_above_that_mixture_meV_per_atom": 71}, "notes_on_the_results": {"notes": ["Through its 4 Cl, In1 shares corners with 12 In (In–Cl–In 119°). Through its 6 Cl, In2 shares edges with 6 In, and corners with 3 In (In–Cl–In 119°) and 3 Ga. Through its 4 Cl, Ga shares corners with 12 In.", "No moments survive from a start with parallel spins.", "The band gap is indirect, from W to L. The least direct gap lies at L."], "on_the_method": {"known_error": "On compounds with a large volume per atom in our tests, it missed measured formation enthalpies by 0.06 eV per atom and volumes by 1.7% on average. Its competing phases and elements may have used any of our builds. Put on one zero, their energies agreed within 0.13 meV per atom in nine of ten, but about one magnetic run in fifty ended in another state."}}, "run_times": {"relaxation_and_ground_state": ["The learned potential PET-MAD, first guess at the structure, which DFT may not use (14 atoms): 10 s on 4 vCPUs (AMD EPYC).", "r²SCAN+rVV10 single point (14 atoms, 3×3×3 k-mesh, spin-polarised): 23 s on 4 vCPUs (Intel Xeon).", "r²SCAN+rVV10 relaxation (14 atoms, 3×3×3 k-mesh, 5 steps): 28 s on 4 vCPUs (Intel Xeon).", "r²SCAN+rVV10 relaxation (14 atoms, 5×5×5 k-mesh, 2 steps): 7 s on 16 vCPUs (Intel Xeon).", "r²SCAN+rVV10 single point with band energies, 2 runs (14 atoms, 3×3×3 k-mesh): 9 s (bands at 22 k-points) and 14 s (bands at 24 k-points) on 16 vCPUs (Intel Xeon).", "r²SCAN+rVV10 single point with band energies (14 atoms, 3×3×3 k-mesh, bands at 7 k-points): 19 s on 4 vCPUs (Intel Xeon).", "Together these used 13 vCPU-minutes."]}}